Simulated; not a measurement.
{"formula": "BaAg2O4", "space_group": "I4_1/a", "property": "Seebeck coefficient against doping and temperature", "of": {"carriers": "electrons"}, "method": {"name": "Boltzmann equation at a constant relaxation time, on HSE06's bands with spin–orbit coupling, as our own script fitted them to its levels and r²SCAN's", "program": "The DFT code and BoltzTraP2 26.3.1", "known_error": "In our only tests with gaps over 1 eV in r²SCAN, on three oxides and TiCoSb, whose gaps reach 2.2 eV, it fell short of all 14 measured coefficients, typically by a third."}, "notes": ["BoltzTraP2 interpolated the bands from 137 k-points that symmetry leaves distinct, and misses further points near the edges by about 2 meV.", "Each mass is that of one parabolic band with as many electrons and the same conductivity or Seebeck coefficient.", "The values without an axis are for grains of all orientations side by side.", "While one sign of carrier conducts, the coefficient depends on how the relaxation time changes with energy, and not on its length. The second set of values has scattering in proportion to the density of states, which in doped crystals missed measurements by more, nearly always falling short, and sometimes had the wrong sign.", "Doping only moves the Fermi level in the static crystal's bands, which is crude at 10²¹ per cm³. Phonon drag and polarons are left out, and whether the crystal can be so doped or so heated isn't calculated.", "The remaining notes are on the crystal's structure and ground state.", "In our tests on oxides and fluorides of Cu or Ag that is beyond divalent, the gap in r²SCAN was typically 45 to 65% narrower than HSE06's, which may itself be too wide."], "caution": "Some of these results are doubtful; see the notes after them.", "values": {"net_doping_per_cm3": [1e+18, 1e+19, 1e+20, 1e+21], "seebeck_coefficient_microvolt_per_K": {"300 K": [-750, -552, -354, -161], "600 K": [-810, -611, -413, -215], "900 K": [-843, -645, -446, -248]}, "seebeck_coefficient_with_scattering_by_density_of_states_microvolt_per_K": {"300 K": [-720, -522, -325, -141], "600 K": [-833, -635, -438, -250], "900 K": [-885, -687, -489, -294]}, "seebeck_coefficient_by_axis_microvolt_per_K": {"a": {"300 K": [-734, -536, -338, -143], "600 K": [-790, -592, -393, -195], "900 K": [-834, -636, -438, -242]}, "c": {"300 K": [-779, -581, -383, -189], "600 K": [-834, -636, -437, -238], "900 K": [-852, -654, -455, -254]}}, "conductivity_over_relaxation_time_1e18_per_ohm_m_s": {"300 K": [0.0039, 0.039, 0.38, 3.6], "600 K": [0.0031, 0.031, 0.3, 2.9], "900 K": [0.0027, 0.027, 0.27, 2.6]}, "conductivity_over_relaxation_time_by_axis_1e18_per_ohm_m_s": {"a": {"300 K": [0.0038, 0.038, 0.37, 3.3], "600 K": [0.0026, 0.026, 0.25, 2.3], "900 K": [0.0021, 0.021, 0.21, 2.0]}, "c": {"300 K": [0.0041, 0.041, 0.41, 4.2], "600 K": [0.0041, 0.041, 0.41, 4.1], "900 K": [0.0039, 0.039, 0.39, 3.9]}}, "fermi_level_above_the_conduction_band_bottom_eV": {"300 K": [-0.17, -0.11, -0.05, 0.02], "600 K": [-0.39, -0.27, -0.15, -0.02], "900 K": [-0.62, -0.44, -0.26, -0.07]}, "conductivity_mass_in_electron_masses": {"300 K": [7.3, 7.3, 7.3, 7.8], "600 K": [9.2, 9.2, 9.2, 9.7], "900 K": [10, 10, 10, 11]}, "seebeck_mass_in_electron_masses": {"300 K": [7.3, 7.3, 7.3, 6.8], "600 K": [5.8, 5.8, 5.8, 5.5], "900 K": [5.0, 5.0, 5.0, 4.8]}, "highest_power_factor_over_relaxation_time_1e10_W_per_m_K2_s": {"300 K": 9.4, "600 K": 13, "900 K": 16}, "doping_at_that_power_factor_per_cm3": {"300 K": 9e+20, "600 K": 1e+21, "900 K": 1e+21}, "seebeck_coefficient_at_that_power_factor_microvolt_per_K": {"300 K": -174, "600 K": -215, "900 K": -248}, "gap_of_these_bands_eV": 2.45}, "structure": {"origin_choice": 2, "cell": {"a": 6.41, "c": 10.29}, "sites": [["Ag", "8c", 0, 0, 0], ["Ba", "4b", 0, 0.25, 0.625], ["O", "16f", 0.1413, 0.0159, 0.8267]], "relaxed_in": "r²SCAN", "starting_structure": "a calculated one from the Open Quantum Materials Database"}, "ground_state": {"method": "r²SCAN", "program": "dft", "energy_above_hull_meV_per_atom": 0, "magnetic_order": "none"}, "notes_on_the_results": {"notes": ["The electrons are so heavy that they may hop rather than move in bands, which the calculation assumes.", "The bands are r²SCAN's, corrected by a fit to HSE06's own levels at 47 k-points. Near the edges the fit misses a point that is left out of it by about 11 meV, on average.", "The bands have a gap of 2.45 eV, against a gap of 1.30 eV in r²SCAN with spin–orbit coupling.", "Within 0.3 eV of their bottom, the conduction bands have minima at Γ (one valley). Near the valence band's top the fit misses one of HSE06's own levels by 27 meV.", "The highest power factor is sought among the dopings of 10¹⁷ to 10²¹ per cm³ that give the coefficient the carriers' own sign, and leave the Fermi level within 0.5 eV of the gap. At 600 and 900 K it is still rising at one of those limits."]}, "run_times": {"this_property": ["r²SCAN+SOC single point with band energies, 6 runs (14 atoms, 4×4×4 k-mesh): from 7 s (bands at 5 k-points) to 31 s (bands at 65 k-points) on 16 vCPUs (Intel Xeon), summing to 1.9 min.", "Gaussian-process model of a hybrid's correction to the bands, 4 runs: 1 to 2 s each on 4 vCPUs, summing to 6 s.", "HSE06+SOC single point with band energies, 3 runs (14 atoms, 16 k-points, light settings): from 90 s (bands at 12 k-points) to 2.9 min (bands at 18 k-points) on 16 vCPUs (Intel Xeon), summing to 6.0 min.", "BoltzTraP2, band interpolation and Boltzmann transport (14 atoms, 18 bands, 137 irreducible k-points): 7 s on 4 vCPUs (Intel Xeon).", "BoltzTraP2, band interpolation and search for valleys (14 atoms, 18 bands, 137 irreducible k-points): 2 s on 4 vCPUs (Intel Xeon).", "Together these used 2.1 vCPU-hours."]}}